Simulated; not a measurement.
{"molecule": "Mg(OMe)", "what": "The cross section and rate for the ionisation of methoxomagnesium by electrons, with its polarisability, in the gas", "formula": "CH3MgO", "ligands": {"OMe": "methoxo"}, "about": "Each species is calculated as one molecule in vacuum, in its lowest form found. Molecules are chosen to fill series, and some have never been made.", "series": ["The ions of M(OMe), in the gas", "The ions of MgX, in the gas"], "method": {"structure": "The lowest form found of the neutral, a doublet, from starts that the learned potential OrbMol-v2 proposed. It was relaxed in ωB97X-D3(BJ), in PySCF.", "cross_section": "The binary-encounter-Bethe (BEB) model of Kim and Rudd (Phys. Rev. A 50, 3954), a formula with no fitted constant, on the binding and kinetic energies of Hartree–Fock orbitals from PySCF 2.15.1. Those are in def2-TZVP. The level with the largest share (96%) of the orbital that ωB97X-D3(BJ)'s ion lacks is moved to ωB97M-V's vertical ionisation energy, as is any that lies above that, and the others keep Hartree–Fock's energies, which are often too deep. The rates depend strongly on those levels, so they're rougher than the peak. It's the total over all the ions that a collision gives, but leaves out excitation followed by autoionisation. Orbitals of like energies are listed together. Atoms beyond Ne have that basis uncontracted, and SBKJC core potentials, after Huo and Kim (Chem. Phys. Lett. 319, 576). Ionisation from those cores is left out.", "on_G₀W₀'s_levels": "The same sum, on ωB97X-D3(BJ)'s orbitals in that basis, with their binding energies from PySCF's G₀W₀ (density-fitted, by analytic continuation), and with no level moved. Each estimates a band of the photoelectron spectrum, without spin–orbit coupling, though beyond about 20 eV a real band often breaks up into satellites. Levels that DFT puts deeper than 40 eV only keep DFT's energies, and are marked so. A level's make-up is Löwdin's, in the free atoms' orbitals. Each spin has levels of its own, which only roughly stand for the ion's multiplets.", "dipole_and_polarisability": "ωB97M-V without its VV10 term, in PySCF, with all electrons in x2c-TZVPPall and diffuse functions. The polarisability is the electronic part alone, from the dipole in small static fields."}, "checks_against_measurements": ["On 13 measured peak cross sections of main-group molecules (etchants, CO2 and halides of Si, Ga, Ge and Sn), BEB on Hartree–Fock's levels is off by a mean of 1.54 Å² (20.6%), and it misses the limits that were set beforehand (20% in values, 50% in their differences, and 85% of those with the right sign). Its mean signed error is -9.8%, and its largest is 3.71 Å². Its differences between related molecules are 38% off, and 10 of the 11 that are clearly not zero have the right sign. On those 13, BEB on G₀W₀'s levels is off by 22.7%, and misses the limits too. On 7 more (alcohols, oxides of nitrogen and C2H2), which are too few to judge, the two are off by 12.5% and 20.6%, or 16.1% and 19.5% with a rough value for SiMe4.", "The rates, and the cross sections away from the peak, aren't checked.", "On 240 measured photoelectron bands up to 20 eV, of 50 small closed-shell molecules with no metal (matched in order), G₀W₀ is off by a mean of 0.24 eV (1.6%) and at most 1.0 eV, which passes the limit of 3% that was set beforehand. On 58 measured first bands of closed shells, many with heavy atoms, G₀W₀ is off by a mean of 0.15 eV (1.3%) and at most 0.5 eV, which passes the limit of 3% that was set beforehand. Radicals' aren't checked.", "On 16 measured polarisabilities (of hydrides, halides, three metallocenes and OsO4), ωB97M-V is off by a mean of 0.31 Å³ (3.6%), which passes the limit of 6% that was set beforehand, as do its trends. It had no case like this one, so this counts as unchecked."], "vertical_ionisation_energy_eV": {"ωB97M-V": 7.34, "PBE0-D3(BJ)": 7.57, "r²SCAN-D4": 7.51, "B2GP-PLYP-D3(BJ)": 7.46, "CCSD(T)": 7.41}, "Hartree–Fock_orbitals_[binding_eV,kinetic_eV,electrons]": [[7.5, 6.0, 1, "moved to the ionisation energy"], [10.6, 50.7, 4], [15.6, 32.5, 4], [15.7, 49.4, 2], [23.6, 42.2, 2], [34.3, 69.6, 2], [305.8, 436.0, 2], [557.2, 794.4, 2]], "BEB_cross_section_Å²": {"8 eV": 0.199, "10 eV": 0.783, "12 eV": 1.48, "15 eV": 2.47, "20 eV": 4.1, "30 eV": 6.12, "50 eV": 7.53, "70 eV": 7.68, "100 eV": 7.3, "200 eV": 5.67, "500 eV": 3.29, "1000 eV": 1.98}, "its_peak": {"eV": 64, "Å²": 7.7}, "BEB_rate_coefficient_for_Maxwellian_electrons_m³_per_s": {"kT = 2 eV": {"value": 8.5e-16, "with_the_methods'_highest_and_lowest_ionisation_energies": [7.4e-16, 8.5e-16]}, "kT = 3 eV": {"value": 4.2e-15, "with_the_methods'_highest_and_lowest_ionisation_energies": [3.8e-15, 4.2e-15]}, "kT = 5 eV": {"value": 1.8e-14, "with_the_methods'_highest_and_lowest_ionisation_energies": [1.7e-14, 1.8e-14]}, "kT = 10 eV": {"value": 6.9e-14, "with_the_methods'_highest_and_lowest_ionisation_energies": [6.7e-14, 6.9e-14]}}, "on_G₀W₀'s_levels": {"G₀W₀_levels_[binding_eV,kinetic_eV,electrons,make-up]": [[7.6, 6.9, 1, "80% Mg 3s"], [9.5, 52.8, 4, "76% O 2p"], [14.6, 31.3, 4, "51% C 2p, 26% H 1s"], [14.6, 50.6, 2, "61% O 2p, 20% C 2p"], [21.2, 44.1, 2, "34% C 2s, 32% H 1s"], [29.1, 69.6, 2, "66% O 2s"], [279.8, 435.6, 2, "99% C 1s", "DFT's"], [520.9, 793.9, 2, "100% O 1s", "DFT's"]], "BEB_cross_section_Å²": {"8 eV": 0.0957, "10 eV": 0.711, "12 eV": 1.58, "15 eV": 2.69, "20 eV": 4.58, "30 eV": 6.83, "50 eV": 8.37, "70 eV": 8.52, "100 eV": 8.08, "200 eV": 6.24, "500 eV": 3.61, "1000 eV": 2.18}, "its_peak": {"eV": 64, "Å²": 8.54}, "BEB_rate_coefficient_for_Maxwellian_electrons_m³_per_s": {"kT = 2 eV": 8.1e-16, "kT = 3 eV": 4.3e-15, "kT = 5 eV": 2e-14, "kT = 10 eV": 7.7e-14}, "agreement": "Its first level, at 7.63 eV, is 4% above ωB97M-V's vertical ionisation energy. Its peak is 11% above that on Hartree–Fock's levels, and its rate at kT = 3 eV is 3% above theirs."}, "in_ωB97M-V": {"dipole_moment_D": 1.9, "mean_polarisability_Å³": 10.1}, "atoms_in_ωB97X-D3(BJ)_Å": "Mg 0.000 0.000 0.000; C 0.078 1.603 -2.721; O 0.042 0.897 -1.530; H -0.118 2.674 -2.562; H 1.060 1.519 -3.210; H -0.675 1.234 -3.432", "run_times": ["ωB97X-D3(BJ) relaxations of a neutral species, with its vibrations, and its single points in four functionals and with spin–orbit coupling, and its ions at that structure, its Hartree–Fock orbitals and its dipole in small fields, in PySCF (6 atoms): 158 s on 4 vCPUs (AMD EPYC).", "ωB97X-D3(BJ) single points of a neutral and its cation, with the neutral's Hartree–Fock orbitals and G0W0 levels, in PySCF (6 atoms): 24 s on 4 vCPUs (AMD EPYC)."]}